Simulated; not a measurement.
{"formula": "Sr2(CN2)I2", "space_group": "C2/m", "property": "band gap under pressure", "method": {"name": "r²SCAN+rVV10, from cells of slightly less and more volume with the shape and atoms relaxed, at 0 K", "program": "dft", "known_error": "In our tests of r²SCAN on nine mostly stiff crystals without moments, the gap's dE/d ln V was on average 1.0 eV from the measured one and its dE/dP 7 meV per GPa, though a soft crystal's error per GPa can be many times that."}, "notes": ["The slopes leave out spin–orbit coupling, which can change them.", "The remaining notes are on the crystal's structure and ground state.", "The gap in r²SCAN+rVV10 is typically 20 to 30% too narrow, by our tests.", "With spin–orbit coupling a gap in r²SCAN+rVV10 is usually too narrow, so it needn't be nearer the real one than the gap without."], "structure": {"cell": {"a": 9.897, "b": 4.367, "c": 8.925, "beta": 95.8}, "sites": [["Sr", "4i", 0.3166, 0, 0.1774], ["C", "2a", 0, 0, 0], ["N", "4i", 0.1164, 0, 0.9626], ["I", "4i", 0.3705, 0, 0.6606]], "relaxed_in": "r²SCAN+rVV10", "starting_structure": "a calculated one from the Open Quantum Materials Database"}, "values": {"gap_slope_with_pressure_meV_per_GPa": null, "gap_slope_with_log_volume_eV": null, "least_direct_gap_slope_with_log_volume_eV": null, "hydrostatic_bulk_modulus_GPa": null}, "ground_state": {"method": "r²SCAN+rVV10", "program": "dft", "energy_above_hull_meV_per_atom": 0, "band_gap_eV": 4.41, "band_gap_with_spin_orbit_eV": 4.29, "magnetic_order": "none"}, "notes_on_the_results": {"notes": ["Under pressure the stress doesn't follow the strain smoothly, as happens near a transition, so the numbers that follow may be far off, and don't count as results. With 2% less and more volume (steps of 0.02 in ln V), and the shape and atoms relaxed, the pressure changes by +0.06 and −0.15 GPa, which is a bulk modulus of 5.3 GPa. Each 1% of volume changes a by −0.50%, b by −0.13% and c by 1.62%, and the angles too. The r²SCAN+rVV10 gap changes by −21 meV when squeezed and by −30 meV when stretched. Those make no single slope. The squeezed side alone gives a dE/d ln V of 1.06 eV and the stretched side −1.48, and neither counts as a result. The least direct gap changes by −29 meV when squeezed and by +20 meV when stretched. Those make no single slope. The squeezed side alone gives a dE/d ln V of 1.47 eV and the stretched side 0.99, and neither counts as a result."]}, "run_times": {"this_property": ["r²SCAN+rVV10 relaxation in a fixed cell, 9 runs (7 atoms, 225 k-points): from 9 s to 41 s (both of those: 4 steps) on 16 vCPUs (Intel Xeon), summing to 2.7 min.", "r²SCAN+rVV10 single point with band energies, 3 runs (7 atoms): from 18 s (48 k-points, bands at 52 k-points) to 19 s (48 k-points, bands at 57 k-points) on 4 vCPUs (Intel Xeon), summing to 56 s.", "Together these used 47 vCPU-minutes."]}}